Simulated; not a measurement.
{"formula": "MgPtAgZn", "space_group": "F-43m", "property": "orbital make-up of the electronic states", "method": {"name": "r²SCAN, with Löwdin's projections of the states", "program": "our DFT code", "known_error": "In our tests on 61 crystals, our DFT code and VASP agreed within 0.05 eV on a centre and 1 point on a share nine times in ten, but another choice of orbitals often changes a share by 10 to 60% of itself, and typically moves a centre by 0.1 eV, or by 0.3 for an early metal's d and 0.7 for a metal's p."}, "notes": ["Our DFT code projects the states on free atoms' orbitals, made orthogonal by Löwdin's method, and our own script averages over energy, so counts and shares are approximate.", "A shell's centre is the mean energy of the middle 80% of its filled states, over all its element's atoms, and its marks are the means around their 10% and 90% points. Its count includes its share of the bonds, so a formally empty shell has one too.", "In our tests against measurement (in arXiv:1505.05245 and arXiv:2007.11150), r²SCAN put the d states of Zn and Cd 1.6 to 3.2 eV too high.", "Energies are from the Fermi level, and states are counted down to −12 eV, or −17 for Zn 3d. A shell may have gaps between its marks, so its centre is a mean and needn't be a level. Weight in a distant band can pull a mark far out, and the centre too.", "Densities of states are of both spins, and are converged to about 5%, except beside narrow peaks and in dips. Those at the Fermi level are averaged over about 0.1 eV, so beside a steep edge they take in its tail.", "These states are calculated without spin–orbit coupling, which would split Pt 5d."], "caution": "Some of these results are doubtful; see the notes after them.", "values": {"filled_shells": {"Pt 5d": {"electrons_per_atom": 9.4, "centre_eV": -3.22, "lower_mark_eV": -5.2, "upper_mark_eV": -2.1}, "Ag 4d": {"electrons_per_atom": 9.9, "centre_eV": -5.48, "lower_mark_eV": -6.6, "upper_mark_eV": -4.0}, "Zn 3d": {"electrons_per_atom": 10.0, "centre_eV": -7.54, "lower_mark_eV": -7.7, "upper_mark_eV": -6.7}}, "states_at_the_fermi_level_per_eV_per_atom": 0.3, "mean_states_per_eV_per_atom_in_ranges_from_the_fermi_level": {"−1.5 to 0 eV": 0.29, "−0.3 to 0 eV": 0.31, "0 to 0.3 eV": 0.29, "0 to 1.5 eV": 0.26}, "shares_at_the_fermi_level_percent": {"Pt 5d": 19, "Ag 4d": 3, "the rest": 77}, "states_at_the_fermi_level_per_eV_per_atom_of_its_element": {"Pt 5d": 0.22, "Ag 4d": 0.04, "Zn 3d": 0.006}}, "structure": {"cell": {"a": 6.288}, "sites": [["Mg", "4a", 0, 0, 0], ["Pt", "4c", 0.25, 0.25, 0.25], ["Ag", "4d", 0.75, 0.75, 0.75], ["Zn", "4b", 0.5, 0.5, 0.5]], "relaxed_in": "r²SCAN", "starting_structure": "a calculated one from the Open Quantum Materials Database"}, "ground_state": {"method": "r²SCAN", "program": "our DFT code", "energy_above_hull_meV_per_atom": 44, "magnetic_order": "none"}, "notes_on_the_results": {"notes": ["Within 1.5 eV of the Fermi level the density of states, per eV and atom and averaged over about 0.1 eV, is highest (0.33) at −1.10 eV. Within 1.5 eV of the Fermi level it is lowest (0.21) at the lower end of that range.", "The rest of the states lies in shells that aren't named, such as most elements' outer s, or in no orbital, as between the atoms. At the Fermi level it is so large that the named shells are a poor description. Most metals' empty p shells aren't projected on, so their neighbours' counts and shares take in part of that weight."]}, "run_times": {"this_property": ["Our DFT code, r²SCAN single point with density of states (4 atoms, 10×10×10 k-mesh, 18×18×18 k-mesh for the density of states): 15 s on 4 vCPUs (AMD EPYC)."]}}